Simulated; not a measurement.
{"formula": "MgZnW2N4", "space_group": "P-3m1", "property": "electric field gradients and quadrupole couplings", "method": {"name": "r²SCAN", "program": "dft", "known_error": "In our tests on 74 crystals, 83 quadrupole couplings of various elements lay typically 10% from the measured ones, and within 25% four times in five, though small ones can be far off."}, "notes": ["The gradients are for atoms at rest. Vzz is the tensor's principal value of largest size. A coupling is the size of eQVzz/h, for the isotope's tabulated quadrupole moment Q (Stone, IAEA, INDC(NDS)-0833, 2021). A site's number counts its element's sites in the structure's order.", "Spin–orbit coupling is left out, which can move the gradients at and beside W. In our tests it moved some heavy elements' by next to nothing, and Bi's in Bi₂Se₃ by over half.", "We haven't compared a gradient at W with measurement, so the known error doesn't cover it."], "structure": {"cell": {"a": 2.907, "c": 10.664}, "sites": [["Mg", "1a", 0, 0, 0], ["Zn", "1b", 0, 0, 0.5], ["W", "2d", "1/3", "2/3", 0.2475], ["N", "2d", "1/3", "2/3", 0.6306], ["N", "2d", "1/3", "2/3", 0.874]], "relaxed_in": "r²SCAN", "starting_structure": "a calculated one from the Open Quantum Materials Database"}, "values": {"sites": {"Mg": {"Vzz_1e21_V_per_m2": -0.125, "asymmetry": 0.0, "isotope": "25Mg", "quadrupole_coupling_size_MHz": 0.603, "highest_NQR_line_MHz": 0.181}, "Zn": {"Vzz_1e21_V_per_m2": -1.16, "asymmetry": 0.0, "isotope": "67Zn", "quadrupole_coupling_size_MHz": 3.43, "highest_NQR_line_MHz": 1.03}, "W": {"Vzz_1e21_V_per_m2": -3.65, "asymmetry": 0.0}, "N1": {"Vzz_1e21_V_per_m2": -0.76, "asymmetry": 0.0, "Vzz_axis": "along c", "isotope": "14N", "quadrupole_coupling_size_MHz": 0.376, "highest_NQR_line_MHz": 0.282}, "N2": {"Vzz_1e21_V_per_m2": -1.58, "asymmetry": 0.0, "Vzz_axis": "along c", "isotope": "14N", "quadrupole_coupling_size_MHz": 0.783, "highest_NQR_line_MHz": 0.587}}}, "ground_state": {"method": "r²SCAN", "program": "dft", "energy_above_hull_meV_per_atom": 17, "magnetic_order": "none"}, "notes_on_the_results": {"notes": ["By Löwdin's projections, N1's p orbital along the axis of Vzz holds 1.53 electrons, and the two across it 1.46 each on average; N2's p orbital along the axis of Vzz holds 1.57 electrons, and the two across it 1.47 each on average. These counts move charge from anions to cations, so they compare only between sites with like neighbours, and to about 0.03 electron. In our tests an imbalance of under 0.2 electron followed the gradient poorly.", "The remaining notes are on the crystal's structure and ground state.", "At its size, the gap in r²SCAN is typically 20 to 40% too narrow, by our tests, and can be under half the real one."]}, "run_times": {"this_property": ["r²SCAN single point with electric field gradients (8 atoms, 676 k-points): 8 s on 4 vCPUs (AMD EPYC).", "r²SCAN single point (8 atoms, 676 k-points): 9 s on 4 vCPUs (AMD EPYC).", "Together these used 68 vCPU-seconds."]}}